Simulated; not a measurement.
{"formula": "BaAl2Si3O4N4", "space_group": "Cmc2_1", "property": "Pockels effect", "method": {"name": "r²SCAN perturbation theory for χ⁽²⁾, the Raman tensors, the Born charges and the vibrations at Γ, in a clamped cell at 0 K and at low optical frequency", "program": "The DFT code, with our own scripts for combining those by Veithen, Gonze and Ghosez's formula", "known_error": "In our tests of χ⁽²⁾, from which the electrons' part follows, on 17 crystals with gaps over 1.5 eV in r²SCAN, a main entry was typically 15% from the one measured with infrared light and at worst 3 times it, in NaNO₂, and small entries were far rougher."}, "notes": ["The electrons' response keeps r²SCAN's own gap, which is about 4.0 eV on its k-mesh, though a mesh can miss the band edges. The electrons' part of r doesn't rest on the vibrations, and is given for its own best directions.", "The remaining notes are on the crystal's structure and ground state.", "The gap in r²SCAN is typically 20 to 30% too narrow, by our tests."], "caution": "Some of these results are doubtful; see the notes after them.", "values": {"largest_r_pm_per_V": null, "largest_n3r_pm_per_V": null, "largest_n3r_over_the_permittivity_along_the_field_pm_per_V": null, "largest_electrons_part_pm_per_V": 0.42, "refractive_indices_for_light_polarised": {"along a": 1.822, "along b": 1.756, "along c": 1.804}}, "structure": {"cell": {"a": 5.729, "b": 13.524, "c": 9.508}, "sites": [["Ba", "4a", 0, 0.0165, 0], ["Al", "4a", 0, 0.2873, 0.0377], ["Al", "4a", 0, 0.4736, 0.2541], ["Si", "4a", 0, 0.298, 0.4853], ["Si", "8b", 0.2445, 0.3265, 0.7606], ["O", "4a", 0, 0.4068, 0.4104], ["O", "4a", 0, 0.4068, 0.1016], ["O", "8b", 0.2494, 0.0502, 0.2592], ["N", "4a", 0, 0.2081, 0.35], ["N", "4a", 0, 0.2874, 0.8446], ["N", "8b", 0.246, 0.2893, 0.5881]], "relaxed_in": "r²SCAN", "starting_structure": "a calculated one from the Open Quantum Materials Database"}, "ground_state": {"method": "r²SCAN", "program": "dft", "energy_above_hull_meV_per_atom": 0, "magnetic_order": "none"}, "notes_on_the_results": {"notes": ["No r is given. A vibration at Γ is imaginary, at 33i cm⁻¹, so in r²SCAN the crystal would distort, unless zero-point motion or heat holds it. The ions' response is given only at a minimum. That vibration's kinetic energy is 76% Ba and 20% O. Moving the atoms along the vibration at 33i cm⁻¹ would lower the space group to P2_1."]}, "run_times": {"this_property": ["r²SCAN DFPT Raman tensors and χ⁽²⁾ with their ground state (28 atoms, 18 k-points, 48-point k-mesh for the density and further k-points of its own for the field's response): 4.1 min on 16 vCPUs (Intel Xeon).", "r²SCAN DFPT Γ-point phonons, permittivity and Born charges with their ground state (28 atoms, 32 k-points, further k-points of its own for the field's response): 57 s on 16 vCPUs (AMD EPYC).", "Together these used 81 vCPU-minutes."]}}